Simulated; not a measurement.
{"formula": "GaAlSb2", "space_group": "I-42d", "property": "second-order optical susceptibility", "method": {"name": "r²SCAN perturbation theory to third order, for the electrons at low frequency with the ions held, on the structure from r²SCAN+rVV10", "program": "The DFT code, with our own scripts for the figures over directions", "known_error": "In our tests on CdTe, ZnGeP₂, GaAs and ZnO, whose gaps in r²SCAN are under 1.5 eV, the largest entries were 1.2, 1.2, 1.35 and 3.2 times those measured with infrared light (ZnO's by Zu et al., arXiv:2304.14532), and a smaller entry was far rougher."}, "notes": ["The response has local fields but no excitons, and keeps r²SCAN's own gap, which is about 1.1 eV on its k-mesh, though a mesh can miss the band edges.", "d is half of χ⁽²⁾, in Voigt's notation with x, y and z along a, b and c. Symmetry, and Kleinman's at low frequency, gives the entries that aren't listed, and all change sign in the inverted crystal.", "A powder's d is Kurtz and Perry's root mean square over orientations, which ignores phase matching. The largest d is a size, without its sign.", "A direction in square brackets is a lattice vector's.", "The values leave out spin–orbit coupling.", "The remaining notes are on the crystal's structure and ground state.", "Without spin–orbit coupling, a narrow gap in r²SCAN+rVV10 of a compound of Sb, Te, Hg or Tl can be too wide as well as too narrow.", "With spin–orbit coupling a gap in r²SCAN+rVV10 is usually too narrow, so it needn't be nearer the real one than the gap without."], "values": {"powder_d_pm_per_V": 116, "largest_d_with_pump_and_harmonic_polarised_alike_pm_per_V": 159, "light_polarised_for_that_d": "along [221]", "d_pm_per_V": {"d14": 137}, "refractive_indices_for_light_polarised": {"across c": 3.497, "along c": 3.481}, "miller_ratio_pm_per_V": 0.083}, "structure": {"cell": {"a": 6.141, "c": 12.228}, "sites": [["Ga", "4a", 0, 0, 0], ["Al", "4b", 0, 0, 0.5], ["Sb", "8d", 0.2476, 0.25, 0.125]], "relaxed_in": "r²SCAN+rVV10", "starting_structure": "a calculated one from the Alexandria database"}, "ground_state": {"method": "r²SCAN+rVV10", "program": "dft", "energy_above_hull_meV_per_atom": 3, "magnetic_order": "none"}, "notes_on_the_results": {"notes": ["Miller's ratio is the powder's d over the cube of the mean linear susceptibility. The run bounds its own numerical error at 0.17 pm/V in an entry of d."]}, "run_times": {"this_property": ["r²SCAN DFPT Raman tensors and χ⁽²⁾ with their ground state (8 atoms, 4×4×4 k-mesh, 9×9×9 k-mesh for the density and further k-points of its own for the field's response): 8.0 min on 16 vCPUs (AMD EPYC)."]}}